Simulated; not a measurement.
{"formula": "Li2PbCuF8", "space_group": "Cmmm", "property": "relaxed structure and formation energy", "method": {"name": "r²SCAN", "program": "dft", "known_error": "On oxides and halides in our tests, it missed measured formation enthalpies by 0.07 eV per atom and volumes by 1% on average. Its competing phases and elements may have used any of our builds. Put on one zero, their energies agreed within 0.13 meV per atom in nine of ten, but about one magnetic run in fifty ended in another state."}, "notes": ["A learned potential took the relaxation's first steps, and DFT finished it. No distortion of lower symmetry was looked for, except any that an order of spins or orbitals brings, so the crystal may be unstable against one.", "The values with spin–orbit coupling rest on a further run, with no atom moved and the spins started along c. All the others leave it out. In our tests on four compounds of Pb, formation energies lay 0.12 eV per atom below measured enthalpies on average without the coupling, and 0.03 below with it.", "The hull is built from a list of measured and predicted phases of these elements, in the same method. Most of those were relaxed by a learned potential and then loosely by DFT, which in a few left the potential's cell as it was.", "In our tests the cohesive energies of 22 transition metals missed by 0.4 eV per atom on average, and a compound carries its elements' errors in proportion.", "Without spin–orbit coupling, which lowers free atoms of Tl, Pb, Bi and Po, the cohesive energy is too high.", "A label such as F1 counts that element's sites, in the structure's order.", "The formation energy is relative to bcc Li, fcc Pb, fcc Cu and F₂ molecules.", "Our list of phases has no other structure of this formula, so none was compared.", "Its gap is called direct or indirect in the zone of the magnetic cell, which is twice as large as the crystal's primitive cell and folds its bands.", "r²SCAN can choose the wrong magnetic order, or give one to a crystal that really has none."], "caution": "Some of these results are doubtful; see the notes after them.", "structure": {"cell": {"a": 6.485, "b": 6.663, "c": 6.541}, "sites": [["Li", "4k", 0, 0, 0.2838], ["Pb", "2b", 0.5, 0, 0], ["Cu", "2c", 0.5, 0, 0.5], ["F", "4g", 0.1866, 0, 0], ["F", "4h", 0.2132, 0, 0.5], ["F", "8n", 0, 0.2974, 0.2462]], "relaxed_in": "r²SCAN", "before_relaxation": {"source": "a calculated one from the Alexandria database", "space_group": "C2/m", "cell": {"a": 6.898, "b": 6.588, "c": 6.631, "beta": 92.35}, "sites": [["Li", "4i", 0.4953, 0, 0.72], ["Pb", "2a", 0, 0, 0], ["Cu", "2c", 0, 0, 0.5], ["F", "4g", 0, 0.314, 0], ["F", "4h", 0, 0.287, 0.5], ["F", "4i", 0.1895, 0, 0.747], ["F", "4i", 0.2119, 0, 0.2369]]}}, "values": {"formation_energy_eV_per_atom": -2.383, "energy_above_hull_meV_per_atom": 52, "cohesive_energy_eV_per_atom": 3.79, "band_gap_eV": 1.2, "gap_is_direct": false, "least_direct_gap_eV": 1.22, "density_g_per_cm3": 5.13, "volume_Å3_per_atom": 11.78, "magnetic_order": "antiferromagnetic", "kind_of_order_is_decided_in_this_method": true, "net_moment_μB_per_formula_unit": 0.0, "formation_energy_with_spin_orbit_eV_per_atom": -2.359, "band_gap_with_spin_orbit_eV": 1.22, "dimensions_of_bonding": 3, "is_polar": false, "nearest_neighbours_Å": {"Cu–F": 1.86, "Li–F": 1.98, "Pb–F": 2.03}, "neighbours": {"Li": "6 F (2 at 1.98, 2 at 2.00 and 2 at 2.22 Å) [LiF₆ octahedron, uneven bonds, angles 66 to 103°]", "Pb": "6 F (2 at 2.03 and 4 at 2.10 Å) [PbF₆ octahedron, angles 80 to 100°]", "Cu": "6 F (2 at 1.86 and 4 at 2.14 Å, the nearest two 180° apart) [CuF₆ octahedron, uneven bonds, angles 78 to 102°]", "F1": "1 Pb at 2.03 Å and 2 Li at 2.22 Å", "F2": "1 Cu at 1.86 Å and 2 Li at 1.98 Å", "F3": "1 Li at 2.00 Å, 1 Pb at 2.10 Å and 1 Cu at 2.14 Å"}, "shortest_distances_of_other_pairs_Å": {"Li–Li": 2.83, "Pb–Cu": 3.27, "Li–Cu": 3.54, "Li–Pb": 3.74}, "lowest_mixture_of_other_formulas": [{"formula": "Li2PbF6", "space_group": "P-31m", "share_of_atoms": 0.75, "formation_energy_eV_per_atom": -2.636, "structure_is_by_analogy": true}, {"formula": "CuF2", "space_group": "P2_1/c", "share_of_atoms": 0.25, "formation_energy_eV_per_atom": -1.833, "structure_is_from": "the Materials Project"}], "energy_above_that_mixture_meV_per_atom": 52}, "notes_on_the_results": {"notes": ["The crystal's relaxation began in space group C2/m with 12 atoms in the primitive cell, and ended within 0.03 Å of the higher symmetry of space group Cmmm.", "Through its 6 F, Li shares edges with 2 Li, and corners with 4 Pb and 4 Cu. Through its 6 F, Pb shares edges with 2 Cu, and corners with 8 Li. Through its 6 F, Cu shares edges with 2 Pb, and corners with 8 Li.", "Without a U, the gap in r²SCAN of a compound with moments on an open d shell can be several times too narrow."]}, "run_times": {"relaxation_and_ground_state": ["The learned potential PET-MAD, first guess at the structure, which DFT may not use (12 atoms): 15 s on 4 vCPUs (Intel Xeon).", "r²SCAN single point, 7 runs: from 10 s (12 atoms, 64 k-points, light settings) to 24 s (24 atoms, 32 k-points, spin-polarised, light settings) on 4 vCPUs (Intel Xeon), summing to 2.2 min.", "r²SCAN single point, 2 runs (24 atoms, 32 k-points, spin-polarised, light settings): 8 to 11 s each on 16 vCPUs (Intel Xeon).", "r²SCAN relaxation, 4 runs (spin-polarised): from 12 s (12 atoms, 147 k-points, 9 steps) to 23 s (24 atoms, 128 k-points, 2 steps) on 16 vCPUs, summing to 73 s.", "r²SCAN single point with band energies, 3 runs (24 atoms, spin-polarised): from 12 s (30 k-points, bands at 14 k-points) to 54 s (128 k-points, bands at 146 k-points) on 16 vCPUs (Intel Xeon), summing to 1.7 min.", "r²SCAN+SOC single point with band energies (24 atoms, 30 k-points, bands at 14 k-points): 68 s on 16 vCPUs (Intel Xeon).", "Together these used 79 vCPU-minutes."]}}